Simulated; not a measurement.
{"material": "amorphous Mo₅₄Fe₄₀P₆", "nominal_atomic_percent": {"Fe": 40.0, "Mo": 54.0, "P": 6.0}, "how_its_cells_were_made": "The learned potential PET-OMat-S 1.0 cooled 6 melts of about 100 atoms (starting temperature 1900 to 2300 K) at 21 to 25 K/ps, with its pressure corrected to DFT's, to 45% of their starting temperature, and then to 300 K in a few ps. VASP, in r²SCAN at one k-point, with collinear spin from a ferromagnetic start, then relaxed each glass's atoms and volume at 0 K. So fast a quench leaves more disorder than a real glass has, and the composition may really crystallise or unmix.", "cell": "Number 1 of 6. One cell's values scatter about the glass's.", "atoms_in_the_cell": {"Fe": 40, "Mo": 54, "P": 6}, "structure": {"method": "A learned potential's quench, relaxed in r²SCAN by VASP.", "cubic_cell_side_angstrom": 11.19, "positions_angstrom": {"Fe": [[3.28, 8.93, 4.71], [8.43, 9.5, 8.26], [3.25, 6.83, 3.49], [10.8, 3.44, 7.57], [8.65, 8.36, 5.11], [2.6, 1.91, 1.89], [10.09, 7.09, 3.31], [2.41, 3.37, 0.03], [7.03, 4.57, 4.11], [6.94, 2.61, 10.3], [8.38, 3.98, 6.37], [2.01, 8.96, 7.0], [7.34, 6.92, 8.82], [4.52, 8.71, 6.87], [2.28, 2.98, 4.11], [1.36, 10.26, 5.01], [0.3, 8.43, 8.67], [8.66, 10.58, 1.35], [9.41, 4.5, 3.13], [5.69, 1.06, 5.53], [7.64, 0.03, 9.71], [3.65, 10.16, 8.75], [3.56, 10.93, 6.39], [4.91, 2.82, 0.74], [6.04, 7.51, 0.58], [6.61, 4.5, 8.37], [5.85, 10.79, 7.52], [3.97, 4.9, 4.76], [8.44, 10.56, 4.04], [5.32, 0.56, 10.0], [6.39, 10.03, 0.57], [7.55, 6.13, 6.22], [1.06, 7.16, 10.69], [2.55, 5.34, 9.98], [8.02, 11.02, 6.41], [2.99, 6.83, 6.04], [8.96, 2.84, 9.15], [9.11, 1.37, 11.15], [5.42, 6.53, 7.18], [10.15, 0.49, 5.18]], "Mo": [[6.96, 1.93, 7.72], [5.9, 9.82, 4.95], [3.01, 7.66, 8.83], [9.79, 6.73, 10.26], [0.4, 3.19, 1.92], [5.81, 3.72, 6.16], [8.43, 6.22, 1.43], [3.26, 7.08, 0.82], [0.46, 7.7, 5.33], [7.76, 2.16, 4.59], [0.21, 5.71, 1.37], [10.56, 9.7, 3.39], [10.0, 0.66, 8.28], [5.57, 5.78, 2.36], [3.02, 4.56, 2.22], [9.32, 3.87, 0.44], [4.97, 6.43, 9.71], [1.6, 9.6, 10.71], [1.5, 4.41, 6.09], [1.19, 1.47, 6.22], [4.55, 0.46, 1.42], [0.23, 1.84, 10.41], [4.99, 2.81, 3.51], [1.04, 5.4, 3.77], [4.11, 9.3, 11.07], [10.35, 8.45, 1.07], [0.07, 0.17, 1.16], [0.79, 6.08, 7.95], [5.93, 8.96, 9.23], [7.48, 8.58, 2.6], [3.63, 5.0, 7.65], [10.07, 5.69, 5.61], [6.49, 0.28, 2.98], [2.4, 10.25, 2.05], [4.79, 9.07, 2.6], [10.22, 10.15, 10.18], [9.36, 1.55, 2.68], [2.73, 0.82, 10.65], [6.99, 5.05, 10.85], [9.53, 7.45, 7.45], [3.62, 2.47, 6.25], [0.15, 4.48, 10.09], [4.52, 3.21, 9.34], [1.32, 11.09, 8.37], [1.35, 7.99, 2.45], [10.62, 9.79, 6.67], [3.59, 0.5, 4.04], [7.27, 3.21, 1.93], [1.89, 3.01, 8.55], [5.55, 7.18, 4.66], [10.73, 3.09, 4.77], [8.11, 8.57, 10.84], [0.8, 0.99, 3.5], [9.12, 5.17, 8.41]], "P": [[4.38, 4.9, 0.22], [7.93, 6.53, 3.89], [6.94, 8.39, 6.85], [6.96, 1.03, 0.69], [9.25, 2.01, 6.54], [3.66, 1.18, 8.31]]}}, "density": {"method": "The volume that VASP's r²SCAN gave after the learned potential's quench.", "known_error": "Against 31 measured amorphous metals it was 3% high on average, and its root-mean-square error in a change was 9%.", "g_per_cm3": 9.01}}